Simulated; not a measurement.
{"formula": "HfRhAuZn", "space_group": "I-4m2", "property": "relaxed structure and formation energy", "method": {"name": "r²SCAN", "program": "our DFT code", "known_error": "On alloys and other crystals with few anions or none in our tests, it missed measured formation enthalpies by 0.05 eV per atom and volumes by 1.5% on average. Its competing phases and elements may have used any of our builds. Put on one zero, their energies agreed within 0.13 meV per atom in nine of ten, but about one magnetic run in fifty ended in another state."}, "notes": ["A learned potential took the relaxation's first steps, and DFT finished it. No distortion of lower symmetry was looked for, except any that an order of spins or orbitals brings, so the crystal may be unstable against one.", "The hull is built from a list of measured and predicted phases of these elements, in the same method. Most of those were relaxed by a learned potential and then loosely by DFT, which in a few left the potential's cell as it was.", "In our tests the cohesive energies of 22 transition metals missed by 0.4 eV per atom on average, and a compound carries its elements' errors in proportion.", "The states at the Fermi level are averaged over about 0.1 eV.", "The formation energy is relative to hcp Hf, fcc Rh, fcc Au and hcp Zn.", "Our list of phases has no other structure of this formula, so none was compared."], "values": {"formation_energy_eV_per_atom": -0.612, "energy_above_hull_meV_per_atom": 75, "cohesive_energy_eV_per_atom": 4.79, "band_gap_eV": 0.0, "states_at_fermi_level_per_eV_per_atom": 0.12, "unenhanced_sommerfeld_coefficient_mJ_per_K2_per_mol_of_atoms": 0.28, "density_g_per_cm3": 14.08, "volume_Å3_per_atom": 16.04, "magnetic_order": "none", "formation_energy_with_spin_orbit_eV_per_atom": -0.634, "band_gap_with_spin_orbit_eV": 0.0, "states_at_fermi_level_with_spin_orbit_per_eV_per_atom": null, "dimensions_of_bonding": 3, "is_polar": false, "nearest_neighbours_Å": {"Hf–Au": 2.81, "Hf–Rh": 2.81, "Rh–Zn": 2.81}, "neighbours": {"Hf": "4 Rh at 2.81 Å, 4 Au at 2.81 Å and 4 Zn at 2.87 Å [cuboctahedron]", "Rh": "4 Hf at 2.81 Å, 4 Zn at 2.81 Å and 4 Au at 2.87 Å [cuboctahedron]", "Au": "4 Hf at 2.81 Å, 4 Zn at 2.81 Å and 4 Rh at 2.87 Å [cuboctahedron]", "Zn": "4 Rh at 2.81 Å, 4 Au at 2.81 Å and 4 Hf at 2.87 Å [cuboctahedron]"}, "lowest_mixture_of_other_formulas": [{"formula": "HfRh2Zn", "space_group": "Fm-3m", "share_of_atoms": 0.474, "formation_energy_eV_per_atom": -0.9, "structure_is_from": "the Materials Project"}, {"formula": "HfAu2", "space_group": "I4/mmm", "share_of_atoms": 0.375, "formation_energy_eV_per_atom": -0.596, "structure_is_from": "the Materials Project"}, {"formula": "HfRh2Zn20", "space_group": "Fd-3m", "share_of_atoms": 0.151, "formation_energy_eV_per_atom": -0.242, "structure_is_by_analogy": true}], "energy_above_that_mixture_meV_per_atom": 75}, "structure": {"cell": {"a": 4.053, "c": 7.811}, "sites": [["Hf", "2a", 0, 0, 0], ["Rh", "2c", 0, 0.5, 0.25], ["Au", "2d", 0, 0.5, 0.75], ["Zn", "2b", 0, 0, 0.5]], "relaxed_in": "r²SCAN", "before_relaxation": {"source": "a calculated one from the Alexandria database", "space_group": "I-4m2", "cell": {"a": 4.091, "c": 7.861}, "sites": [["Hf", "2a", 0, 0, 0], ["Rh", "2c", 0, 0.5, 0.25], ["Au", "2d", 0, 0.5, 0.75], ["Zn", "2b", 0, 0, 0.5]]}}, "notes_on_the_results": {"notes": ["The values with spin–orbit coupling rest on a further run, with no atom moved. All the others leave it out. In our tests on six compounds, our DFT code and VASP differed by 0.01 eV per atom on average in the coupling's effect on the formation energy. The states vary steeply with energy near the Fermi level, so their average can be far from the density at that level itself.", "No lower state came from starting with parallel spins.", "Its electrons could fill whole bands, but these overlap the next by at least 0.74 eV."]}, "run_times": {"relaxation_and_ground_state": ["The learned potential PET-MAD, first guess at the structure, which DFT may not use (4 atoms): 11 s on 4 vCPUs (AMD EPYC).", "Our DFT code, r²SCAN single point, 4 runs (4 atoms): from 11 s (128 k-points, spin-polarised) to 18 s (576 k-points, spin-polarised, light settings) on 4 vCPUs (Intel Xeon), summing to 54 s.", "Our DFT code, r²SCAN relaxation (4 atoms, 600 k-points, 4 steps): 15 s on 4 vCPUs (Intel Xeon).", "Our DFT code, r²SCAN relaxation (4 atoms, 3,456 k-points, 4 steps): 17 s on 16 vCPUs (AMD EPYC).", "Our DFT code, r²SCAN single point with band energies (4 atoms, 800 k-points, bands at 301 k-points): 24 s on 4 vCPUs (Intel Xeon).", "Our DFT code, r²SCAN single point with density of states (4 atoms, 2,000 k-points): 45 s on 4 vCPUs (Intel Xeon).", "Our DFT code, r²SCAN+SOC single point with density of states (4 atoms, 2,000 k-points): 24 s on 16 vCPUs (AMD EPYC).", "Together these used 21 vCPU-minutes."]}}